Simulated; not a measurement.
{"formula": "Cu2MgRh4S8", "space_group": "R-3m", "property": "band gap", "method": {"name": "HSE06, without phonons or spin–orbit coupling, but for the values that name the coupling", "program": "dft", "known_error": "In our tests on 13 compounds of Ru, Rh or Os without moments, to which it gave under 2.3 eV, HSE06's gap was always wider than the measured one, by 0.35 eV on average."}, "notes": ["HSE06's band edges were sought on its k-mesh, at points where the ground state's bands lie at or near their edges, and where its own levels pointed to a narrower gap. So a place that symmetry doesn't fix is usually taken from those bands, and is only rough.", "Coordinates of k are in the reciprocal axes of the conventional cell."], "caution": "The crystal's structure or ground state is in some doubt; see the notes after the results.", "values": {"band_gap_eV": 0.97, "gap_type": "indirect", "valence_top_at": "near k = (0.25, 0.25, 0)", "conduction_bottom_at": "zone-boundary point k = (0, 0.5, 1)", "least_direct_gap_eV": 1.12, "least_direct_gap_at": "zone-boundary point k = (0, 0.5, 1)", "band_gap_with_spin_orbit_eV": 0.98}, "structure": {"cell": {"a": 6.958, "c": 17.733}, "sites": [["Cu", "6c", 0, 0, 0.1402], ["Mg", "3a", 0, 0, 0], ["Rh", "3b", 0, 0, 0.5], ["Rh", "9e", 0.5, 0, 0], ["S", "6c", 0, 0, 0.2643], ["S", "18h", 0.1533, 0.8467, 0.5861]], "relaxed_in": "r²SCAN", "starting_structure": "a calculated one from the Materials Project"}, "ground_state": {"method": "r²SCAN", "program": "dft", "energy_above_hull_meV_per_atom": 59, "band_gap_eV": 0.34, "magnetic_order": "none"}, "notes_on_the_results": {"notes": ["The gap with spin–orbit coupling is HSE06's, plus the 0.01 eV that the coupling adds to the gap in r²SCAN on this structure.", "The remaining notes are on the crystal's structure and ground state.", "Learned potentials relaxed some other structures of this formula and put them higher, and DFT didn't calculate them, so one may still be lower."]}, "run_times": {"this_property": ["HSE06 single point with band energies (15 atoms, 4×4×4 k-mesh, bands at 1 k-point): 26 s on 16 vCPUs (AMD EPYC).", "HSE06 single point (15 atoms, 4×4×4 k-mesh): 26 s on 16 vCPUs (AMD EPYC).", "r²SCAN+SOC single point with band energies (15 atoms, 4×4×4 k-mesh, with a search for the band edges over many further k-points): 13 s on 16 vCPUs (AMD EPYC).", "Together these used 17 vCPU-minutes.", "Of these, the runs added for a study of the band edges with spin–orbit coupling (methods run: r²SCAN+SOC) used 3.5 vCPU-minutes.", "A calculation may also rest on runs that weren't added for it."]}}